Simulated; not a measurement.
{"formula": "Sc4Ti3O12", "space_group": "P1", "property": "electric field gradients and quadrupole couplings", "method": {"name": "r²SCAN", "program": "dft", "known_error": "In our tests on 74 crystals, 83 quadrupole couplings of various elements lay typically 10% from the measured ones, and within 25% four times in five, though small ones can be far off."}, "notes": ["The gradients are for atoms at rest. Vzz is the tensor's principal value of largest size. A coupling is the size of eQVzz/h, for the isotope's tabulated quadrupole moment Q (Stone, IAEA, INDC(NDS)-0833, 2021). A site's number counts its element's sites in the structure's order.", "The remaining notes are on the crystal's structure and ground state.", "In a wide-gap oxide of Ti, V, Nb, Ta, Mo or W, the gap in r²SCAN is typically 0 to 15% below the measured edge of absorption, by our tests."], "caution": "Some of these results are doubtful; see the notes after them.", "values": {"sites": {"Sc1": {"Vzz_1e21_V_per_m2": -4.11, "asymmetry": 0.96, "Vzz_axis": "towards a neighbouring O", "isotope": "45Sc", "quadrupole_coupling_size_MHz": 21.8, "highest_NQR_line_MHz": 4.22}, "Sc2": {"Vzz_1e21_V_per_m2": -3.67, "asymmetry": 0.85, "Vzz_axis": "towards a neighbouring O", "isotope": "45Sc", "quadrupole_coupling_size_MHz": 19.5, "highest_NQR_line_MHz": 3.86}, "Sc3": {"Vzz_1e21_V_per_m2": 4.22, "asymmetry": 0.59, "Vzz_axis": "at 78° to its shortest bond (to O)", "isotope": "45Sc", "quadrupole_coupling_size_MHz": 22.5, "highest_NQR_line_MHz": 4.64}, "Sc4": {"Vzz_1e21_V_per_m2": -3.19, "asymmetry": 0.96, "Vzz_axis": "towards a neighbouring O", "isotope": "45Sc", "quadrupole_coupling_size_MHz": 16.9, "highest_NQR_line_MHz": 3.28}, "Ti1": {"Vzz_1e21_V_per_m2": 5.5, "asymmetry": 0.57, "isotope": "49Ti", "quadrupole_coupling_size_MHz": 32.8, "highest_NQR_line_MHz": 6.8}, "Ti2": {"Vzz_1e21_V_per_m2": 4.58, "asymmetry": 0.58, "isotope": "49Ti", "quadrupole_coupling_size_MHz": 27.4, "highest_NQR_line_MHz": 5.65}, "Ti3": {"Vzz_1e21_V_per_m2": 7.72, "asymmetry": 0.33, "isotope": "49Ti", "quadrupole_coupling_size_MHz": 46.1, "highest_NQR_line_MHz": 9.77}, "O1": {"Vzz_1e21_V_per_m2": 1.92, "asymmetry": 0.71, "isotope": "17O", "quadrupole_coupling_size_MHz": 1.19, "highest_NQR_line_MHz": 0.329}, "O2": {"Vzz_1e21_V_per_m2": 2.91, "asymmetry": 0.54, "isotope": "17O", "quadrupole_coupling_size_MHz": 1.8, "highest_NQR_line_MHz": 0.513}, "O3": {"Vzz_1e21_V_per_m2": 2.86, "asymmetry": 0.24, "isotope": "17O", "quadrupole_coupling_size_MHz": 1.77, "highest_NQR_line_MHz": 0.526}, "O4": {"Vzz_1e21_V_per_m2": 1.01, "asymmetry": 0.74, "isotope": "17O", "quadrupole_coupling_size_MHz": 0.627, "highest_NQR_line_MHz": 0.173}, "O5": {"Vzz_1e21_V_per_m2": 2.23, "asymmetry": 0.33, "isotope": "17O", "quadrupole_coupling_size_MHz": 1.38, "highest_NQR_line_MHz": 0.406}, "O6": {"Vzz_1e21_V_per_m2": -1.37, "asymmetry": 0.38, "isotope": "17O", "quadrupole_coupling_size_MHz": 0.85, "highest_NQR_line_MHz": 0.248}, "O7": {"Vzz_1e21_V_per_m2": 2.39, "asymmetry": 0.67, "isotope": "17O", "quadrupole_coupling_size_MHz": 1.48, "highest_NQR_line_MHz": 0.412}, "O8": {"Vzz_1e21_V_per_m2": 2.57, "asymmetry": 0.76, "isotope": "17O", "quadrupole_coupling_size_MHz": 1.59, "highest_NQR_line_MHz": 0.437}, "O9": {"Vzz_1e21_V_per_m2": -2.38, "asymmetry": 0.69, "isotope": "17O", "quadrupole_coupling_size_MHz": 1.48, "highest_NQR_line_MHz": 0.411}, "O10": {"Vzz_1e21_V_per_m2": -2.62, "asymmetry": 0.32, "isotope": "17O", "quadrupole_coupling_size_MHz": 1.62, "highest_NQR_line_MHz": 0.477}, "O11": {"Vzz_1e21_V_per_m2": -2.49, "asymmetry": 0.96, "isotope": "17O", "quadrupole_coupling_size_MHz": 1.54, "highest_NQR_line_MHz": 0.409}, "O12": {"Vzz_1e21_V_per_m2": -3.01, "asymmetry": 0.66, "isotope": "17O", "quadrupole_coupling_size_MHz": 1.87, "highest_NQR_line_MHz": 0.522}}}, "structure": {"cell": {"a": 5.9, "b": 5.964, "c": 6.047, "alpha": 99.46, "beta": 99.46, "gamma": 99.23}, "sites": [["Sc", "1a", 0, 0, 0], ["Sc", "1a", 0.0885, 0.5581, 0.2518], ["Sc", "1a", 0.5379, 0.2988, 0.193], ["Sc", "1a", 0.6964, 0.826, 0.4801], ["Ti", "1a", 0.237, 0.0824, 0.5354], ["Ti", "1a", 0.3799, 0.6953, 0.8724], ["Ti", "1a", 0.7577, 0.3969, 0.7302], ["O", "1a", 0.0671, 0.5955, 0.8984], ["O", "1a", 0.2057, 0.261, 0.2992], ["O", "1a", 0.3012, 0.7737, 0.5581], ["O", "1a", 0.3524, 0.9964, 0.9846], ["O", "1a", 0.4299, 0.3697, 0.7609], ["O", "1a", 0.4641, 0.6295, 0.1807], ["O", "1a", 0.5731, 0.126, 0.4758], ["O", "1a", 0.7016, 0.7491, 0.8108], ["O", "1a", 0.8083, 0.2817, 0.022], ["O", "1a", 0.8169, 0.5037, 0.4577], ["O", "1a", 0.9669, 0.8691, 0.286], ["O", "1a", 0.987, 0.1101, 0.6848]], "relaxed_in": "r²SCAN", "starting_structure": "a calculated one from the Alexandria database"}, "ground_state": {"method": "r²SCAN", "program": "dft", "energy_above_hull_meV_per_atom": 16, "magnetic_order": "none"}, "notes_on_the_results": {"notes": ["Where the asymmetry is near 1, Vzz's sign and axis say little."]}, "run_times": {"this_property": ["r²SCAN single point with electric field gradients (19 atoms, 210 k-points): 13 s on 16 vCPUs (AMD EPYC)."]}}